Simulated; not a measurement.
{"formula": "Sr2ScGaO5", "space_group": "Ima2", "property": "point defect", "of": {"defect": "Mg on Ga's site"}, "method": {"name": "HSE06 supercell at one k-point, with the atoms held where r²SCAN left them after a search in PBEsol, and corrected for its size", "program": "VASP 6.6.1, with our DFT code for the band gap and the permittivities, and pydefect 0.10.1 for the correction", "known_error": "Only two deep acceptors' levels were checked, which were 0.06 and 0.13 eV deeper than measured; it binds localised holes less deeply than our study in r²SCAN, by up to 2 eV in the widest gaps."}, "notes": ["Charges from +1 to −1 were calculated, in a supercell of 90 atoms whose images lie 11.8 Å apart. There, at one mean-value k-point, away from Γ, VASP relaxed ten defect structures with PBEsol, and then, with r²SCAN, the best at each charge that the defect held. A relaxation stops, often at its first step in the second functional, once it is predicted to gain under 4 meV more in the first or 8 meV in the second, and that gain is counted. One that runs out of steps may have up to 50 meV left. The size correction (after Kumagai and Oba) uses a static permittivity of 12 to 21 by axis.", "Only the nearest neighbours are listed, so longer bonds may be left out.", "The remaining notes are on the crystal's structure and ground state.", "The gap in r²SCAN is typically 20 to 30% too narrow, by our tests."], "caution": "Some of these results are doubtful; see the notes after them.", "structure": {"cell": {"a": 15.112, "b": 5.925, "c": 5.697}, "sites": [["Sr", "8c", 0.1116, 0.0205, 0], ["Sc", "4a", 0, 0, 0.4937], ["Ga", "4b", 0.25, 0.5722, 0.0238], ["O", "4b", 0.25, 0.6592, 0.3447], ["O", "8c", 0.012, 0.7465, 0.2459], ["O", "8c", 0.1441, 0.0663, 0.4721]], "relaxed_in": "r²SCAN", "starting_structure": "a calculated one from the Materials Project"}, "values": {"host_band_gap_eV": 4.5, "stable_charges": [0, -1], "further_charges_may_be_stable": true, "transition_levels": [{"charges": "0/-1", "above_valence_band_eV": null, "below_conduction_band_eV": null}]}, "ground_state": {"method": "r²SCAN", "program": "our DFT code", "energy_above_hull_meV_per_atom": 0, "magnetic_order": "none"}, "notes_on_the_results": {"notes": ["VASP then ran HSE06 on two of the defect's structures and on the perfect cell, with the atoms held. Those are the states that were stable in r²SCAN or might become so, and the hybrid hasn't tested any other charge. The valence-band top is the perfect cell's highest level, moved by r²SCAN's step from its k-point to the true top, and the gap of 4.5 eV is HSE06's by our DFT code.", "As the Fermi level rises through the gap, the defect's charge goes from 0 to −1. (0/−1) isn't settled: at a charge of 0, the study in r²SCAN, with self-interaction taken out, traps its hole, and the hybrid binds it less than that study does, and by under 0.6 eV if at all, on a structure from that study. It isn't known whether the defect can turn positive.", "Counting from the valence-band top, the study from r²SCAN's energies, in the same gap, has (0/−1) at 0.71 eV. That study's energy at a charge of 0 isn't plain r²SCAN's, whose self-interaction tends to spread a carrier. The trapped hole's energy is taken from its orbital, as calculated in the same structure without that carrier.", "At a charge of −1, it has 4 O at 1.92 to 1.98 Å, where Ga had 4 O at 1.82 to 1.90 Å.", "With self-interaction taken out, the study in r²SCAN traps a hole 0.71 eV from the valence-band top, at a charge of 0. Methods can differ by half an eV or more on such a carrier, even on one structure.", "These further numbers aren't settled. A state at a charge of 0 isn't counted, since a carrier is bound less than in r²SCAN with its self-interaction taken out. If it is counted, then by HSE06's own states, at 0 and −1, (0/−1) lies 0.23 eV above the valence-band top.", "No starting structure put a second hole into the first one's distortion, so a state with two may lie lower than any here, which would deepen its level or add one.", "HSE06 often makes so wide a gap too narrow, by a few tenths of an eV or, in the widest, by over 2 eV, so levels may lie further from one edge or both than is given, and one just inside the true gap may be missed."]}, "run_times": {"this_property": ["Our DFT code, r²SCAN single point (18 atoms, 32 k-points): 11 s on 4 vCPUs (AMD EPYC).", "Our DFT code, HSE06 single point (18 atoms, 32 k-points): 54 s on 16 vCPUs (AMD EPYC).", "Our DFT code, r²SCAN single point with band energies (18 atoms, 75 k-points, bands at 4 k-points): 16 s on 4 vCPUs (AMD EPYC).", "Our DFT code, r²SCAN DFPT Γ-point phonons, permittivity and Born charges with their ground state (18 atoms, 32 k-points, further k-points of its own for the field's response): 6.7 min on 4 vCPUs (AMD EPYC 7R43).", "pydefect, finite-size charge corrections, 15 runs: 2 to 3 s each on 4 vCPUs, summing to 36 s.", "Its runs, timed or not, include those on the perfect crystal, and the semilocal search for the defect's structures."]}}